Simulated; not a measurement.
{"formula": "NaOH", "space_group": "Pbcm", "property": "Bader charges", "method": {"name": "r²SCAN, with Bader's analysis of the density", "program": "our DFT code", "known_error": "In our tests on over 100 crystals, our DFT code's and VASP's mean charges of an element differed by 0.01 e in the median, and by about 0.3 e at most, in perchlorates, where our DFT code's match a calculation with all the electrons."}, "notes": ["A Bader charge is not an oxidation state: in a salt it's usually smaller, and in an alloy it also counts how the atoms share the space.", "Our own script averages the atoms' charges, and gives any maximum of the density on a bond between two like atoms of a non-metal or metalloid to those atoms.", "The remaining notes are on the crystal's structure and ground state.", "The gap in r²SCAN is typically 20 to 30% too narrow, by our tests."], "structure": {"cell": {"a": 3.129, "b": 5.934, "c": 6.124}, "sites": [["Na", "4c", 0.1636, 0.25, 0], ["O", "4d", 0.2894, 0.5724, 0.25], ["H", "4d", 0.4522, 0.9835, 0.25]], "relaxed_in": "r²SCAN", "starting_structure": "a calculated one from the Materials Project"}, "values": {"mean_charges_e": {"Na": 0.87, "O": -1.38, "H": 0.51}, "mean_basin_volumes_Å3": {"Na": 8.1, "O": 17.7, "H": 2.6}}, "ground_state": {"method": "r²SCAN", "program": "our DFT code", "energy_above_hull_meV_per_atom": 0, "magnetic_order": "none"}, "run_times": {"this_property": ["Our DFT code, r²SCAN single point with Bader charges (12 atoms, 350 k-points): 10 s on 4 vCPUs (AMD EPYC)."]}}